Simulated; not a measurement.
{"formula": "CrSn2F11", "space_group": "Iba2", "property": "band gap", "method": {"name": "HSE06, without phonons or spin–orbit coupling, but for the values that name the coupling", "program": "dft", "known_error": "In our tests on 44 magnetic insulators of 3d metals, HSE06 missed the measured gap, mostly an edge of absorption, by 0.7 eV on average, and was usually too wide."}, "notes": ["Excitations within a partly filled d shell can absorb light far below this gap.", "That is with the moments along c, and is only an estimate, since a magnet's band edges may be other states in the two methods.", "The remaining notes are on the crystal's structure and ground state.", "r²SCAN+U can choose the wrong magnetic order, or give one to a crystal that really has none."], "caution": "The crystal's structure or ground state is in some doubt; see the notes after the results.", "structure": {"cell": {"a": 7.699, "b": 8.966, "c": 9.552}, "sites": [["Cr", "4a", 0, 0, 0], ["Sn", "8c", 0.1265, 0.3143, 0.2291], ["F", "4b", 0, 0.5, 0.1473], ["F", "8c", 0.0936, 0.1174, 0.3483], ["F", "8c", 0.0971, 0.2028, 0.052], ["F", "8c", 0.1361, 0.2883, 0.7578], ["F", "8c", 0.161, 0.4191, 0.3985], ["F", "8c", 0.1822, 0.0633, 0.6221]], "relaxed_in": "r²SCAN+U (U = 1 eV on Cr)", "starting_structure": "a calculated one from the Alexandria database"}, "values": {"band_gap_eV": 4.32, "gap_type": "direct", "valence_top_at": "Γ", "conduction_bottom_at": "Γ", "least_direct_gap_eV": 4.32, "band_gap_with_spin_orbit_eV": 4.32, "sizes_of_the_largest_moments_within_atomic_spheres_μB": {"Cr": 2.43}}, "ground_state": {"method": "r²SCAN+U", "program": "dft", "energy_above_hull_meV_per_atom": 89, "band_gap_eV": 2.62, "band_gap_with_spin_orbit_eV": 2.62, "magnetic_order": "ferromagnetic", "kind_of_order_is_decided_in_this_method": false}, "notes_on_the_results": {"notes": ["Both edges belong to the majority spin.", "Spin–orbit coupling doesn't change the gap in r²SCAN+U on this structure, and so is taken not to change HSE06's.", "The remaining notes are on the crystal's structure and ground state.", "The crystal's relaxation moved far from the starting structure.", "The crystal's relaxation began in space group Ibam with 28 atoms in the primitive cell, and didn't keep that symmetry.", "The magnetic order is undecided, since the lowest states are too close to rank with confidence.", "The gap depends on the order: in r²SCAN+U and on the same k-points, another state, with opposed spins and no net moment, has a gap that is 0.13 eV wider."]}, "run_times": {"this_property": ["HSE06 single point with band energies (28 atoms, 3×3×3 k-mesh, bands at 5 k-points, spin-polarised): 1.8 min on 16 vCPUs (AMD EPYC)."]}}